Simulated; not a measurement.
{"step": "SiI3OCH3* → CH3O* + SiI3*", "face": "HfSi(210)", "about": "Part of a network of reactions for the thermal atomic layer deposition of HfSi on itself. The slab was cut from the crystal at rev-vdW-DF2's lattice (a = 6.878, b = 3.778, c = 5.234 Å), and is 6.0 Å thick, with its lowest 42% of atoms held and Si outermost. In rev-vdW-DF2 it had the lowest surface energy of 39 endings of 9 low-index faces that aren't polar, each in its smallest cell, at chemical potentials midway between those of the film's equilibria with its two neighbouring solids. In rev-vdW-DF2's tests of this slab with Cl, CO and an adatom, a finer k-mesh than the energies' moved an energy of adsorption by up to 0.004 eV (0.2%), a wider cell (where the site was the same) by 0.009 eV (0.5%), and more held layers by 0.07 eV (4.1%), where the percentages are of those energies' mean size.", "method": "Plane-wave PAW DFT in our DFT code. rev-vdW-DF2 made the structures and vibrations, from starts that learned potentials proposed, and r²SCAN+rVV10, optB88-vdW and RPBE are single points on those structures. optB88-vdW is close kin to rev-vdW-DF2, so their agreement shows little, and RPBE has no dispersion, so it binds large fragments too weakly. A star marks what is adsorbed. Each fragment is alone in its cell on a clean face, where a film that grows is crowded and rough. Energies are electronic, with no zero-point energy unless they say so. The slab is Hf24Si24, with its lowest 20 atoms held, in a cell of 1.07 nm² by 25 Å, with a dipole correction. Its k-mesh is 2×2 shifted for structures and 3×3 for energies, which are extrapolated from a Gaussian smearing of 0.2 eV. Each energy had a search for lower electronic states. rev-vdW-DF2's also tested for a magnet, and the other methods have spin only where it found one. Wavenumbers are with the slab held still, so by the reduced mass the stretch of a bond to one of its atoms is too low, by up to about half where that atom is much the lighter. Reactants and products are each at their lowest found, and apart, from runs that aren't among those timed here. For a metal complex that any cycle doses, a whole silane, H2, O2, O3 and N2O, that is only among the forms in which it lands from the gas. Free molecules and solids were relaxed in rev-vdW-DF2 too, in cells and meshes of their own, and each method has one cutoff for them and the slab. Atoms count as bonded within 1.22 times the sum of their covalent radii plus 0.1 Å, and hollows of different stacking aren't told apart.", "search": "The learned potential PET-MAD began 36 scans and 80 guesses with the bonds half made, and refined the lowest. Another learned potential climbed from 32 copies of the lowest tops. DFT tried 4 of the lowest paths, and a lower one may exist. Moves between sites and conformers are taken to be faster than the step. One calculator jumped between all these structures, which is the likely cause of any warning on its trajectory's energy.", "known_errors": ["Against 15 barriers of small molecules on Ru, Rh, Ir and NiAl, derived from measurements (three are those of functionals that match molecular beams, one of them RPBE), the mean absolute error was 0.41 eV (46% of the mean size) in rev-vdW-DF2, 0.50 (55%) in r²SCAN+rVV10, 0.35 (39%) in optB88-vdW and 0.16 (18%) in RPBE. On average rev-vdW-DF2 put the 7 from the gas 0.56 eV (77%) too low, the 5 splittings on the surface 0.29 eV (31%) too low and the 3 recombinations 0.28 eV (22%) too high. In rev-vdW-DF2, 29 differences between them of over 0.2 eV (0.87 on average) were 58% off, and 86% had the right sign. So rev-vdW-DF2 missed our pass mark (0.2 eV and 25%, with differences under 50% off and 85% right in sign). RPBE met it. Trends between faces are barely tested. No measured case had a halogen, a precursor or a large ligand, or was on Mo or a silicide.", "A random 162 steps were searched again on PET-MAD alone, about three times as hard and from another seed. In rev-vdW-DF2 its top was over 0.1 eV lower (about 14% of a typical barrier) in 24, and that much higher in 11. Only 10 of the lower ones were converged saddles that lead to the products, and those were at most 0.5 eV lower.", "As a test of the program alone, VASP made r²SCAN+rVV10 single points on the same structures for 1099 steps of smaller fragments without spin. Its barriers differed from our DFT code's by a mean 0.004 eV (0.6% of their mean size), and by at most 0.03."], "outcome": "On the lowest proposed path DFT couldn't converge this step's saddle, so the barrier is only an estimate, which may be too high or too low. The top is no stationary point: DFT relaxed it with its reacting coordinates held where PET-MAD's path was highest, and with springs on any other bond within the adsorbate that was about to part. ", "reaction_energy_eV": {"rev-vdW-DF2": -0.63, "r²SCAN+rVV10": -0.55, "optB88-vdW": -0.64, "RPBE": -0.57, "range": "0.09 eV, 15% of their mean size (0.09 eV without RPBE)", "signs": "agree"}, "in_rev-vdW-DF2": {"apart": {"SiI3OCH3*": "Si to 1 Si; I to 1 Hf (×3)", "CH3O*": "O to 1 Hf", "SiI3*": "I to 1 Hf (×3); Si to 1 Si"}, "at_the_top": {"bonds_to_the_slab_Å": {"Si6–Si(s)": [2.46], "I7–Hf(s)": [3.05, 3.12], "I8–Hf(s)": [2.89], "I9–Hf(s)": [2.92]}, "own_bonds_Å": {"C1–H2": 1.1, "C1–H3": 1.1, "C1–H4": 1.1, "C1–O5": 1.43, "O5–Si6": 1.71, "Si6–I7": 2.94, "Si6–I8": 3.0, "Si6–I9": 2.76}, "bader_charge_e": -1.0, "bader_charges_e": {"C1": 0.49, "H2": 0.03, "H3": 0.02, "H4": 0.01, "O5": -1.33, "Si6": 1.14, "I7": -0.46, "I8": -0.45, "I9": -0.45}, "work_function_eV": {"clean": 4.4, "with_it": 4.48}, "d_band_centre_of_the_bonded_atoms_when_clean_eV": 1.39, "largest_move_of_a_slab_atom_Å": 0.24, "wavenumbers_cm-1": "21 28 39 42 49 56 76 87 90 98 101 115 136 152 174 283 306 587 1024 1127 1137 1421 1435 1441 2911 2981 3008"}}, "notes": ["SiI3OCH3* is taken as it lands from the gas, with no full bond from its Si to the slab. A form with one may be much lower, and may be the one in which it lands on another face."], "doubts": ["Some of these results are doubtful; see the notes after them."], "notes_on_the_results": {"doubts": ["On PET-MAD the molecule broke as it landed in 84 of 112 tries, so it probably also has a faster way to split than this one."]}, "run_times": ["a search for a fragment's poses with the learned potential PET-MAD (57 atoms): 1,037 s on 16 vCPUs (Intel Xeon).", "a search for a step's saddles with the learned potential PET-MAD (57 atoms): 2,525 s on 16 vCPUs (Intel Xeon).", "rev-vdW-DF2 search for a saddle and its ends in our DFT code, with the learned potential PET-MAD choosing the steps (57 atoms): 2,455 s on 16 vCPUs (AMD EPYC).", "rev-vdW-DF2 relaxation of a slab in our DFT code (48 atoms): 69 s on 16 vCPUs (Intel Xeon).", "rev-vdW-DF2 single point on a slab in our DFT code, with a search for lower electronic states, 3 runs (48 to 57 atoms): 46 to 247 s each on 16 vCPUs (AMD EPYC).", "r²SCAN+rVV10 single point on a slab in our DFT code, with a search for lower electronic states, 2 runs (48 to 57 atoms): 94 to 191 s each on 16 vCPUs (AMD EPYC).", "optB88-vdW single point on a slab in our DFT code, with a search for lower electronic states, 2 runs (48 to 57 atoms): 50 to 55 s each on 16 vCPUs (AMD EPYC, Intel Xeon).", "RPBE single point on a slab in our DFT code, with a search for lower electronic states, 2 runs (48 to 57 atoms): 33 to 126 s each on 16 vCPUs (AMD EPYC, Intel Xeon).", "searches for saddles and their ends with a learned potential, and not DFT (57 atoms): 11 s on one shared H100.", "rev-vdW-DF2 force constants of an adsorbate by finite differences in our DFT code, 2 runs (57 atoms): 445 to 946 s each on 16 vCPUs (AMD EPYC, Intel Xeon)."]}